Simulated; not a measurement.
{"formula": "BiSCl", "space_group": "Pnma", "property": "relaxed structure and ground state", "method": {"name": "r²SCAN+rVV10", "program": "dft", "spin_orbit_shift_from": {"band gap": "r²SCAN+rVV10+SOC", "formation energy": "r²SCAN+rVV10+SOC"}, "in_general": "The crystal is relaxed with density functional theory in a plane-wave PAW code, using r²SCAN+rVV10, with spin. That is r²SCAN, a meta-GGA functional, with the nonlocal rVV10 term for dispersion forces. DFT starts from a learned potential's guess (PET-MAD or PET-OMat) where that lies near the starting structure, and from the starting structure too where the guess goes far. A few collinear magnetic orders are tried wherever a moment survives, and the relaxation keeps the starting symmetry unless such an order lowers it. All this is at 0 K, for perfectly ordered crystals, without zero-point energy, spin–orbit coupling or a Hubbard U."}, "structure": {"cell": {"a": 7.815, "b": 3.99, "c": 9.898}, "sites": [["Bi", "4c", 0.1394, 0.25, 0.1342], ["S", "4c", 0.3225, 0.25, 0.451], ["Cl", "4c", 0.0175, 0.25, 0.6909]], "relaxed_in": "r²SCAN+rVV10", "starting_structure": "a measured one from the Crystallography Open Database", "before_relaxation": {"space_group": "Pnma", "cell": {"a": 7.751, "b": 3.995, "c": 9.992}, "sites": [["Bi", "4c", 0.1397, 0.25, 0.1323], ["S", "4c", 0.3214, 0.25, 0.4514], ["Cl", "4c", 0.0194, 0.25, 0.6927]]}}, "values": {"volume_Å3_per_atom": 25.72, "density_g_per_cm3": 5.95, "formation_energy_eV_per_atom": -0.831, "cohesive_energy_eV_per_atom": 3.14, "band_gap_eV": 2.13, "least_direct_gap_eV": 2.22, "formation_energy_with_spin_orbit_eV_per_atom": -0.724, "band_gap_with_spin_orbit_eV": 1.49, "magnetic_order": "none"}, "measured": ["Measured at an unlisted temperature: a = 7.751 Å, b = 3.995 Å and c = 9.992 Å (Voutsas and Rentzeperis, Zeitschrift für Kristallographie 152, 109, 1980; COD 8103601). The relaxed volume is 0.2% smaller. In the measured cell, the relaxed fractional coordinates put every atom within 0.03 Å of its measured place."], "notes_on_the_results": {"notes": ["Relaxed BiSCl: space group Pnma, 12 atoms in the primitive cell, 25.72 Å³ per atom, 5.95 g/cm³", "Neighbours: Bi has 3 S (1 at 2.62 and 2 at 2.71 Å) and 4 Cl (2 at 2.91 and 2 at 3.39 Å) [1 more S at 3.45 Å]. S has 3 Bi (1 at 2.62 and 2 at 2.71 Å). Cl has 4 Bi (2 at 2.91 and 2 at 3.39 Å, the nearest two 86° apart). The shortest Bi–Bi distance is 3.97 Å.", "The strongest bonds, judged by their lengths, form chains, and the shortest contact between those is S–Cl at 3.36 Å.", "Formation energy: −0.831 eV per atom, from rhombohedral Bi (space group R-3m), orthorhombic S₈ (space group Fddd) and Cl₂ molecules.", "Magnetism: no moments survive from a start with parallel spins.", "Band gap (r²SCAN+rVV10): 2.13 eV, indirect, from a point near k = (0, 0.19, 0) to Γ. At their nearest, the two edges' k-points lie 0.30 Å⁻¹ apart. The least direct gap is 2.22 eV, at Γ. Here k is in the reciprocal axes of the conventional cell.", "Band gap in r²SCAN+rVV10, with spin–orbit coupling: 1.49 eV, against 2.13 eV without it. With it the least direct gap is 1.58 eV.", "In r²SCAN+rVV10 the coupling raises the formation energy by 0.107 eV per atom, to −0.724."]}, "run_times": {"this_calculation": ["r²SCAN+rVV10 single point, 2 runs (12 atoms): 5 s (24 k-points) and 9 s (36 k-points, spin-polarised) on 4 vCPUs (AMD EPYC).", "r²SCAN+rVV10 relaxation, 2 runs (12 atoms): 9 s (126 k-points, 2 steps) and 18 s (36 k-points, 9 steps) on 16 vCPUs (Intel Xeon).", "r²SCAN+rVV10 single point with band energies (12 atoms, 36 k-points, bands at 68 k-points): 12 s on 16 vCPUs (Intel Xeon).", "r²SCAN+rVV10 single point with band energies (12 atoms, 36 k-points, bands at 21 k-points): 10 s on 4 vCPUs (AMD EPYC).", "r²SCAN+rVV10+SOC single point with band energies, 2 runs (12 atoms, 24 k-points): 10 s (bands at 14 k-points) and 15 s (with a search for the band edges over many further k-points) on 16 vCPUs (Intel Xeon).", "Together these used 19 vCPU-minutes."]}}